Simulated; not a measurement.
{"formula": "Mg2SnGeP4", "space_group": "I-4", "property": "Bader charges", "method": {"name": "r²SCAN, with Bader's analysis of the density", "program": "our DFT code", "known_error": "In our tests on over 100 crystals, our DFT code's and VASP's mean charges of an element differed by 0.01 e in the median, and by about 0.3 e at most, in perchlorates, where our DFT code's match a calculation with all the electrons."}, "notes": ["A Bader charge is not an oxidation state: in a salt it's usually smaller, and in an alloy it also counts how the atoms share the space.", "Our own script averages the atoms' charges, and gives any maximum of the density on a bond between two like atoms of a non-metal or metalloid to those atoms.", "The values leave out spin–orbit coupling.", "The remaining notes are on the crystal's structure and ground state.", "The gap in r²SCAN is typically 20 to 30% too narrow, by our tests."], "values": {"mean_charges_e": {"Mg": 1.62, "Sn": 1.03, "Ge": 0.8, "P": -1.27}, "mean_basin_volumes_Å3": {"Mg": 6.9, "Sn": 22.3, "Ge": 16.8, "P": 33.8}}, "structure": {"cell": {"a": 5.828, "c": 11.08}, "sites": [["Mg", "2a", 0, 0, 0], ["Mg", "2c", 0, 0.5, 0.25], ["Sn", "2b", 0, 0, 0.5], ["Ge", "2d", 0, 0.5, 0.75], ["P", "8g", 0.2329, 0.2652, 0.6309]], "relaxed_in": "r²SCAN", "starting_structure": "a calculated one from the Open Quantum Materials Database"}, "ground_state": {"method": "r²SCAN", "program": "our DFT code", "energy_above_hull_meV_per_atom": 7, "magnetic_order": "none"}, "run_times": {"this_property": ["Our DFT code, r²SCAN single point with Bader charges (8 atoms, 200 k-points): 7 s on 4 vCPUs (AMD EPYC)."]}}